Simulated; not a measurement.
{"material": "amorphous As₃₆In₇Se₅₇", "family": "selector and phase-change alloys", "design": {"base": "Se", "second": "As", "second_percent": 36, "third": "In", "third_percent": 7, "fourth": null, "fourth_percent": 0}, "nominal_atomic_percent": {"As": 36.0, "In": 7.0, "Se": 57.0}, "method": "One cell of this glass, which learned potentials quenched from the melt and DFT then relaxed. One cell's values scatter about the glass's. The melts were cooled under a load, which was chosen to bring six trial glasses near their measured densities. So fast a quench leaves more disorder than a real glass has, and the composition may really crystallise or unmix. VASP then calculated the cells in r²SCAN+rVV10 at one k-point, without spin. A cell counts as relaxed if no force is over 0.15 eV/Å. A learned potential proposes how the ions follow a strain or a field, and directions in which it slides are pinned. That can leave one cell's modulus a fifth too high. The moduli are Voigt's averages, an upper bound. Neighbours are counted within 0.4 Å of the sum of their covalent radii but not across four-membered rings, and their means are over the atoms. The mean bond length averages each kind of bond's median. The formation energy is from the elements' crystals and molecules, whose runs had their own cutoff and k-meshes, with no correction. The electrons' responses are plain r²SCAN's. The spectrum is of independent electrons on a finer mesh, with the empty bands raised by HSE06's shift. Tauc's line is fitted where α is 100,000 to 400,000 per cm. The index is at 1550 nm, from that spectrum alone. The index leaves out the defects' absorption, below the Tauc gap or under 0.25 eV in r²SCAN. A nearly gapless cell's index can be a fifth from the others'.", "check_against_measurements": {"summary": "Against measurements on chalcogenide films and glasses, this method's mean error, and its root-mean-square error in a change, were: density 3% low and 4% (32 cases, and 1 with no value); Young's modulus 14% low and 20% (32 cases); index 7% high and 11% (18 cases); dielectric constant κ 4% high and 24% (8 cases, and 2 with no value); Tauc gap 22% low and 29% (27 cases). Over amorphous materials of all sorts, they were 1% high and 2% for 50 bond lengths, and 1% high and 13% for 53 coordination numbers. Between like materials the Tauc gap did no better than predicting no change. There were too few cases to judge dielectric constant κ. No formation energy or thermal conductivity was compared.", "properties": {"density": {"bar": "met", "least_change_taken_as_resolved": "10%"}, "Young's modulus": {"bar": "missed, with an error in a change of 20%, against a bar of 13% and 44% for predicting no change", "least_change_taken_as_resolved": "22%"}, "refractive index": {"bar": "missed, with an error in a change of 11%, against a bar of 3.5% and 22% for predicting no change", "least_change_taken_as_resolved": "13%"}, "mean bond length": {"bar": "missed, with an error in a change of 2.7% among films, against a bar of 2% and 22% for predicting no change", "least_change_taken_as_resolved": "4%"}, "mean coordination number": {"bar": "missed, with an error in a change of 13% (15% among films), against a bar of 10% and 69% for predicting no change", "least_change_taken_as_resolved": "17%"}}, "failed": {"Tauc gap, between like materials": "an error in a change of 29%, against a bar of 9% and 24% for predicting no change"}}, "atoms_in_the_cell": {"As": 35, "In": 7, "Se": 56}, "density_g_per_cm3": 4.604, "youngs_modulus_gpa": 16.254, "mean_coordination": 2.612, "mean_bond_length_angstrom": 2.485, "formation_energy_ev_per_atom": -0.127, "static_dielectric_constant": 12.175, "refractive_index": 2.858, "tauc_gap_ev": 1.5, "bulk_modulus_gpa": 14.957, "shear_modulus_gpa": 6.162, "electronic_dielectric_constant": 7.771, "hse06_gap_between_levels_at_gamma_ev": 1.495, "failures": [], "structure_from_the_learned_potential": {"cubic_cell_side_angstrom": 14.052, "positions_angstrom": {"As": [[2.083, 8.537, 13.666], [6.3, 9.273, 7.743], [9.8, 9.246, 8.135], [11.0, 4.507, 7.233], [6.251, 13.799, 7.497], [6.681, 10.22, 13.567], [10.608, 3.883, 2.663], [1.055, 1.358, 6.026], [7.202, 5.477, 1.985], [3.081, 12.436, 9.522], [13.808, 11.381, 10.391], [11.397, 10.747, 5.538], [4.568, 13.281, 0.219], [6.495, 6.485, 12.348], [9.016, 2.521, 1.322], [1.815, 8.763, 3.513], [1.203, 3.747, 12.601], [10.147, 11.669, 13.602], [10.335, 8.872, 2.578], [2.926, 1.979, 12.939], [9.726, 2.093, 10.063], [0.527, 0.526, 11.023], [1.561, 2.631, 2.353], [0.632, 4.831, 6.318], [3.618, 4.57, 10.047], [7.653, 3.016, 7.244], [8.185, 12.111, 7.109], [6.038, 4.924, 7.515], [6.15, 13.083, 2.105], [10.903, 4.601, 12.276], [9.677, 0.608, 4.546], [5.587, 13.232, 11.049], [2.935, 5.422, 13.265], [12.848, 2.009, 5.013], [9.599, 5.721, 10.526]], "In": [[12.989, 7.87, 6.999], [9.383, 12.712, 10.445], [12.964, 6.144, 0.622], [3.49, 6.965, 6.144], [4.96, 10.001, 4.058], [13.272, 10.398, 1.101], [1.947, 13.193, 3.402]], "Se": [[5.866, 8.014, 0.072], [5.537, 5.515, 5.291], [6.358, 1.478, 5.819], [11.972, 13.853, 4.758], [4.578, 12.626, 3.904], [12.425, 5.609, 5.53], [1.399, 10.948, 8.662], [4.165, 12.667, 7.251], [10.264, 8.606, 5.817], [8.74, 7.232, 12.198], [8.061, 3.868, 10.537], [1.318, 3.851, 10.24], [3.645, 2.815, 1.07], [4.441, 11.098, 13.307], [2.768, 1.899, 4.338], [6.286, 0.982, 9.511], [2.288, 0.651, 9.386], [10.178, 9.307, 0.224], [11.667, 8.181, 9.198], [12.636, 7.993, 2.49], [11.843, 3.152, 10.596], [12.531, 6.337, 12.177], [14.032, 9.238, 12.904], [9.921, 13.403, 7.981], [1.124, 6.585, 7.889], [9.448, 0.728, 12.001], [1.209, 12.472, 12.02], [7.033, 11.505, 10.373], [4.476, 7.893, 8.411], [13.644, 9.953, 5.646], [1.756, 5.72, 4.46], [4.676, 3.029, 11.639], [8.012, 7.684, 8.457], [9.121, 4.226, 5.717], [2.761, 9.543, 5.596], [9.62, 5.888, 1.719], [12.867, 13.528, 9.681], [0.729, 0.526, 1.583], [3.942, 8.117, 2.612], [12.508, 3.657, 1.242], [1.625, 10.835, 2.122], [6.643, 4.61, 13.873], [12.219, 12.614, 0.219], [0.93, 13.041, 5.762], [11.209, 11.076, 3.119], [1.566, 6.435, 0.987], [12.153, 2.4, 7.304], [9.565, 0.36, 2.145], [2.528, 7.224, 11.692], [7.232, 3.202, 2.822], [10.692, 10.741, 11.456], [4.002, 3.605, 7.895], [8.49, 12.53, 4.789], [7.042, 10.854, 1.873], [6.502, 0.129, 13.098], [6.934, 9.153, 5.4]]}}, "structure_relaxed_by_dft": {"cubic_cell_side_angstrom": 14.146, "positions_angstrom": {"As": [[2.096, 8.554, 13.673], [6.38, 9.305, 7.864], [9.843, 9.165, 8.183], [11.09, 4.478, 7.327], [6.325, 13.922, 7.601], [6.71, 10.297, 13.649], [10.649, 3.981, 2.752], [1.07, 1.334, 6.026], [7.247, 5.594, 2.007], [3.167, 12.626, 9.458], [14.009, 11.458, 10.469], [11.467, 10.752, 5.612], [4.587, 13.338, 0.164], [6.604, 6.528, 12.39], [9.064, 2.606, 1.397], [1.877, 8.789, 3.443], [1.172, 3.769, 12.739], [10.207, 11.686, 13.676], [10.464, 9.045, 2.601], [2.875, 1.958, 13.045], [9.806, 2.105, 10.168], [0.592, 0.512, 11.173], [1.516, 2.563, 2.319], [0.649, 4.814, 6.299], [3.566, 4.528, 10.094], [7.679, 3.121, 7.392], [8.276, 12.205, 7.172], [5.949, 4.981, 7.582], [6.17, 13.129, 2.093], [10.958, 4.676, 12.351], [9.762, 0.637, 4.627], [5.585, 13.537, 11.124], [2.97, 5.388, 13.405], [12.936, 2.036, 5.054], [9.685, 5.728, 10.541]], "In": [[13.11, 7.878, 7.029], [9.332, 12.785, 10.52], [13.05, 6.174, 0.653], [3.467, 7.025, 6.159], [5.004, 10.057, 4.109], [13.448, 10.375, 1.013], [1.977, 13.237, 3.38]], "Se": [[5.898, 8.068, 14.13], [5.533, 5.563, 5.343], [6.487, 1.537, 5.953], [12.077, 13.981, 4.749], [4.605, 12.693, 3.931], [12.488, 5.609, 5.611], [1.459, 11.089, 8.69], [4.097, 13.054, 7.18], [10.364, 8.602, 5.846], [8.861, 7.248, 12.248], [8.147, 3.865, 10.716], [1.251, 3.878, 10.369], [3.627, 2.838, 1.069], [4.462, 11.132, 13.431], [2.751, 1.85, 4.299], [6.406, 1.112, 9.582], [2.275, 0.715, 9.441], [10.186, 9.357, 0.215], [11.75, 8.14, 9.229], [12.761, 8.122, 2.464], [11.918, 3.145, 10.713], [12.592, 6.411, 12.298], [14.145, 9.238, 12.878], [9.996, 13.504, 8.068], [1.179, 6.562, 7.891], [9.479, 0.717, 12.087], [1.341, 12.534, 12.086], [6.903, 11.726, 10.356], [4.431, 8.102, 8.411], [13.731, 9.992, 5.676], [1.765, 5.711, 4.45], [4.627, 3.026, 11.762], [8.053, 7.578, 8.433], [9.19, 4.198, 5.817], [2.754, 9.584, 5.57], [9.69, 5.97, 1.744], [13.007, 13.625, 9.866], [0.738, 0.447, 1.525], [4.046, 8.149, 2.633], [12.572, 3.712, 1.334], [1.697, 10.866, 2.06], [6.615, 4.709, 14.012], [12.3, 12.565, 0.262], [0.983, 13.107, 5.781], [11.323, 11.221, 3.192], [1.589, 6.511, 0.997], [12.286, 2.384, 7.37], [9.507, 0.426, 2.217], [2.66, 7.177, 11.761], [7.247, 3.34, 2.855], [10.72, 10.82, 11.488], [3.965, 3.553, 7.945], [8.569, 12.661, 4.858], [7.064, 10.913, 1.883], [6.605, 0.088, 13.249], [6.997, 9.314, 5.509]]}}, "run_times": ["melt and quench on a learned NEP in LAMMPS, and an anneal on PET-MAD-S 1.6, 6 runs (98 to 102 atoms): 1,173 to 1,727 s each on 4 vCPUs (AMD EPYC).", "r²SCAN+rVV10 relaxation in VASP, 6 runs (98 to 102 atoms): 370 to 1,596 s each on 16 vCPUs (AMD EPYC, Intel Xeon).", "r²SCAN response to a field in VASP, 4 runs (98 to 102 atoms): 1,852 to 2,318 s each on 16 vCPUs (AMD EPYC).", "r²SCAN+rVV10 force constants in VASP, 4 runs (98 to 102 atoms): 454 to 1,178 s each on 16 vCPUs (AMD EPYC, Intel Xeon).", "r²SCAN+rVV10 elastic constants in VASP, 6 runs (98 to 102 atoms): 472 to 1,207 s each on 16 vCPUs (AMD EPYC, Intel Xeon).", "HSE06 levels in VASP, 4 runs (98 to 102 atoms): 189 to 300 s each on 16 vCPUs (AMD EPYC, Intel Xeon).", "r²SCAN optical spectrum in VASP, 4 runs (98 to 102 atoms): 477 to 666 s each on 16 vCPUs (AMD EPYC)."]}